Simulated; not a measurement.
{"formula": "TaC", "space_group": "Fm-3m", "property": "relaxed structure and ground state", "method": {"name": "vdW-DF3-opt2", "program": "VASP 6.6.1", "in_general": "The crystal is relaxed with density functional theory in VASP, a plane-wave PAW code, using vdW-DF3-opt2, a nonlocal van der Waals functional, with spin. DFT starts from a learned potential's guess (PET-MAD or PET-OMat) where that lies near the starting structure, and from the starting structure too where the guess goes far. A few collinear magnetic orders are tried wherever a moment survives, and the relaxation keeps the starting symmetry unless such an order lowers it. All this is at 0 K, for perfectly ordered crystals, without zero-point energy, spin–orbit coupling or a Hubbard U. VASP gives the energies, forces and stresses, and our own optimiser moves the atoms and the cell, with the stress corrected for the finite cutoff."}, "structure": {"cell": {"a": 4.459}, "sites": [["Ta", "4a", 0, 0, 0], ["C", "4b", 0.5, 0.5, 0.5]], "relaxed_in": "vdW-DF3-opt2", "starting_structure": "a measured one from the Crystallography Open Database", "before_relaxation": {"space_group": "Fm-3m", "cell": {"a": 4.454}, "sites": [["Ta", "4a", 0, 0, 0], ["C", "4b", 0.5, 0.5, 0.5]]}}, "values": {"volume_Å3_per_atom": 11.08, "density_g_per_cm3": 14.46, "formation_energy_eV_per_atom": -0.674, "band_gap_eV": 0.0, "magnetic_order": "none"}, "measured": ["Measured at an unlisted temperature: a = 4.454 Å (Wyckoff, Crystal Structures, volume 1, 1963; COD 9008731). The relaxed volume is 0.3% larger."], "notes_on_the_results": {"notes": ["Relaxed TaC: space group Fm-3m, 2 atoms in the primitive cell, 11.08 Å³ per atom, 14.46 g/cm³", "Neighbours: Ta has 6 C at 2.23 Å and 12 Ta at 3.15 Å [TaC₆ octahedron]. C has 6 Ta at 2.23 Å.", "Formation energy: −0.674 eV per atom, from bcc Ta (space group Im-3m) and graphite (space group P6_3/mmc).", "Magnetism: no moments. No lower state came from starting with parallel spins.", "Band gap (vdW-DF3-opt2): none, so it is a metal. The density of states at the Fermi level, averaged over about 0.1 eV, is 0.32 per eV per atom."]}, "run_times": {"this_calculation": ["VASP, vdW-DF3-opt2 single point, 3 runs (2 atoms, light settings): from 11 s (6×6×6 k-mesh, spin-polarised) to 45 s (12×12×12 k-mesh) on 16 vCPUs (AMD EPYC), summing to 96 s.", "The learned potential PET-OMat, finite-difference Hessian to precondition DFT's relaxation, 2 runs (2 atoms): 8 to 10 s each on 4 vCPUs (AMD EPYC).", "VASP, vdW-DF3-opt2 relaxation, 2 runs (2 atoms, 3 steps): 31 s (13×13×13 k-mesh) and 53 s (17×17×17 k-mesh) on 16 vCPUs (Intel Xeon).", "VASP, vdW-DF3-opt2 single point with band energies (2 atoms, 2,000 k-points, bands at 177 k-points): 20 s on 16 vCPUs (AMD EPYC).", "Together these used 55 vCPU-minutes."]}}